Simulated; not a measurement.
{"formula": "LuYCr2O8", "space_group": "F222", "property": "effective masses", "method": {"name": "r²SCAN+U without spin–orbit coupling or phonons, as the bare bands' conductivity masses, averaged over each edge's carriers at 300 K", "program": "The DFT code and BoltzTraP2 26.3.1"}, "notes": ["A carrier's mass is the harmonic mean over directions.", "The distance to the next band is the least at one k-point, among the states within 0.1 eV of the edge.", "A density-of-states mass is that of one band with both spins which would hold as many carriers.", "r²SCAN puts lutetium's filled 4f level too high, so it may form the valence top here or mix into it, where a real crystal's doesn't.", "The moments are held in their order, which a real crystal may have lost at 300 K. Another order, even of nearly the same energy, can halve or double a heavy mass.", "These masses can depend strongly on the U, and with the same U two codes differed by a quarter in one of our tests. Real carriers in such a crystal may hop as small polarons, which are left out.", "Coordinates of k are in the reciprocal axes of the conventional cell.", "The remaining notes are on the crystal's structure and ground state.", "r²SCAN+U can choose the wrong magnetic order, or give one to a crystal that really has none.", "With a U, an order of the d orbitals can distort a crystal far more than it really does."], "caution": "Some of these results are doubtful; see the notes after them.", "structure": {"cell": {"a": 6.208, "b": 9.961, "c": 10.003}, "sites": [["Lu", "4a", 0, 0, 0], ["Y", "4d", 0.25, 0.25, 0.75], ["Cr", "4b", 0, 0, 0.5], ["Cr", "4c", 0.25, 0.25, 0.25], ["O", "16k", 0.077, 0.1592, 0.155], ["O", "16k", 0.1765, 0.0939, 0.5887]], "relaxed_in": "r²SCAN+U (U = 1 eV on Cr)", "starting_structure": "a calculated one from the Materials Project"}, "values": {"electron_mass_mₑ": 4.0, "electron_masses_by_direction_mₑ": {"along a": 2.4, "along b": 5.9, "along c": 6.2}, "electron_density_of_states_mass_mₑ": 5.4, "effective_density_of_conduction_states_at_300_K_per_cm3": 3.1e+20, "conduction_bottom_at": "near k = (0, 0.44, 0)", "distance_to_the_next_conduction_band_of_its_spin_eV": 0.28, "distance_to_the_conduction_bottom_of_the_other_spin_eV": 0.66, "hole_mass_mₑ": 4.8, "hole_masses_by_direction_mₑ": {"along a": 2.4, "along b": 8.8, "along c": 11}, "hole_density_of_states_mass_mₑ": 5.8, "effective_density_of_valence_states_at_300_K_per_cm3": 3.5e+20, "valence_top_at": "near k = (0.43, 1, 0)", "distance_to_the_next_valence_band_of_its_spin_eV": 0.0, "distance_to_the_valence_top_of_the_other_spin_eV": 2.09}, "ground_state": {"method": "r²SCAN+U", "program": "dft", "energy_above_hull_meV_per_atom": 6, "magnetic_order": "ferromagnetic", "kind_of_order_is_decided_in_this_method": false}, "notes_on_the_results": {"notes": ["HSE06 puts the conduction bottom at Γ, so the electrons' masses may differ from these.", "The gap of these bands, 0.36 eV, is well under HSE06's, 1.91, but HSE06 can overstate the gaps of such compounds, so either may be the nearer.", "The real crystal may be a metal, without these band edges.", "The remaining notes are on the crystal's structure and ground state.", "The crystal's structure is within 0.1 Å of space group I-4m2.", "The crystal's relaxation began in space group I-4m2 with 12 atoms in the primitive cell, and didn't keep that symmetry.", "In our tests on oxides of tetravalent or pentavalent Cr, so narrow a gap in r²SCAN with a U was typically a quarter of HSE06's. So it may be several times too narrow, though the only one that we could set against measurement was too wide."], "on_the_method": {"known_error": "We have no test on magnets or on bands as narrow as its electrons' and holes', whose masses depend strongly on the functional and the U, and whose real carriers often hop as small polarons."}}, "run_times": {"this_property": ["r²SCAN+U single point with band energies, 6 runs (12 atoms, 256 k-points, spin-polarised): from 17 s (bands at 2 k-points) to 55 s (bands at 320 k-points) on 16 vCPUs, summing to 3.9 min.", "BoltzTraP2, band interpolation and Boltzmann transport (12 atoms, 4 bands, 493 irreducible k-points): 9 s on 4 vCPUs (AMD EPYC).", "Together these used 63 vCPU-minutes."]}}